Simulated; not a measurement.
{"formula": "AgInGa", "space_group": "F-43m", "property": "optical response and colour of a metal", "method": {"name": "r²SCAN", "program": "dft", "known_error": "In our tests on 21 metals, its reflectance near 633 nm missed the measured one by 4 percentage points in the median, but by 19 to 28 in copper, TiN and AuAl₂, and in an earlier test by 38 in VN."}, "notes": ["The spectrum is that of independent particles, without local fields or spin–orbit coupling. The free electrons' damping isn't calculated, but taken as 0.1 eV. The transitions between bands are smeared by 0.1 eV, and their lifetimes, which would smooth peaks and dips, are left out.", "A reflectance is a flat surface's at normal incidence, and the colour is that of its mirror reflection in daylight. They and ε are means over polarisations. The film is free-standing and has that mean ε, and the sunlight is AM1.5G. The sphere is far smaller than the wavelength, and a value for a range is a mean over photon energy.", "r²SCAN puts the filled d bands of Ag too high, so any transitions from them begin too low, in a true metal by some tenths of an eV.", "The lowest plasmon is taken as the first energy at which ε₁ rises through zero with an ε₂ under 2, or under 5 if that zero is sharp. The strongest peak of energy loss can lie far higher. Over 8 eV ε₁ often grazes zero, so the plasmon can be many eV wide, and another zero could have counted. Its energy hasn't been tested against measurement."], "structure": {"cell": {"a": 6.402}, "sites": [["Ag", "4a", 0, 0, 0], ["In", "4c", 0.25, 0.25, 0.25], ["Ga", "4d", 0.75, 0.75, 0.75]], "relaxed_in": "r²SCAN", "starting_structure": "a calculated one from the Open Quantum Materials Database"}, "values": {"unscreened_plasma_energy_of_free_electrons_eV": 8.21, "lowest_plasmon_eV": 10.85, "interband_onset_eV": null, "reflectance_percent": {"450 nm": 86, "550 nm": 83, "633 nm": 82, "650 nm": 82}, "permittivity_at_633_nm": {"ε1": -35, "ε2": 29}, "interband_ε2": {"0.5 eV": 27, "0.75 eV": 29, "1 eV": 21, "1.25 eV": 21, "1.5 eV": 34, "2 eV": 25, "3 eV": 4.4, "5 eV": 3.0}, "plasmonic_quality_−ε1/ε2_at_633_nm": 1.2, "colour_CIELAB": {"L*": 93, "a*": 0, "b*": -1, "C*": 1}, "sunlight_absorbed_by_an_opaque_piece_percent": 19, "daylight_through_a_10_nm_film_percent": 14, "absorption_of_a_small_sphere_in_water_um2_per_um3": {"400 to 700 nm": 6.3, "700 to 1350 nm": 3.1}, "mean_interband_ε2_from_800_to_2500_nm": 25}, "ground_state": {"method": "r²SCAN", "program": "dft", "energy_above_hull_meV_per_atom": 68, "magnetic_order": "none"}, "notes_on_the_results": {"notes": ["With the transitions between bands, the lowest plasmon lies at 10.85 eV, where the mean ε₁ rises through zero and ε₂, with the free electrons' part, is 0.91.", "Up to 8 eV, the mean ε₂ of the transitions between bands has local peaks of 54 at 1.7 eV, 4.3 at 3.8 eV and 3.0 at 5.0 eV. It is already over 1 at 0.3 eV, the lowest energy that is looked at, so no onset is given. A clear window, in which it stays under 1 just above the plasmon, is looked for only where the plasmon lies under 5 eV.", "Between 0.5 and 5 eV, a small sphere of it in water absorbs with its most prominent peak at 4.60 eV, where its cross-section for each volume is 213 μm² per μm³ and ε is −3.6 + 2.3i. The sphere's plasmon needs ε₁ near −3.5 and a small ε₂."]}, "run_times": {"this_property": ["r²SCAN single point with independent-particle optics (3 atoms, 1,024 k-points, 44 bands, k·p interpolation between the k-points): 21 s on 4 vCPUs (AMD EPYC)."]}}